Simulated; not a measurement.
{"formula": "C20H15BrN2OS", "space_group": "P-1", "property": "spin–orbit splittings at the band edges", "method": {"name": "r²SCAN with spin–orbit coupling", "program": "dft", "known_error": "In our tests on 11 semiconductors with no atom heavier than tellurium, r²SCAN's split-off energies were typically 5% under the measured ones (in Carrier and Wei, arXiv:cond-mat/0403409), while its gaps are usually too narrow, and its spin splittings have had only one test against measurement (Sakano et al., arXiv:1205.3005)."}, "notes": ["The bands, and so the gap, were made self-consistent with spin–orbit coupling, with no atom moved.", "The crystal has an inversion, which with time reversal keeps every level twofold, so no band's spins are split.", "Coordinates of k are in the reciprocal axes of the conventional cell.", "The remaining notes are on the crystal's structure and ground state.", "In a crystal of molecules, the gap in r²SCAN+rVV10 was typically 35 to 45% narrower than by G₀W₀ in our tests."], "values": {"r²SCAN_gap_without_the_coupling_eV": 2.7, "r²SCAN_gap_with_the_coupling_eV": 2.7, "valence_top_at": "Γ", "conduction_bottom_at": "near k = (0.25, 0.25, 0)", "valence_spin_splitting_meV": 0, "valence_spin_splitting_coefficient_α_eV_Å": 0, "conduction_spin_splitting_meV": 0, "conduction_spin_splitting_coefficient_α_eV_Å": 0}, "structure": {"cell": {"a": 6.668, "b": 9.818, "c": 13.128, "alpha": 90.18, "beta": 80.49, "gamma": 90.7}, "sites": [["C", "2i", 0.0171, 0.4164, 0.143], ["C", "2i", 0.0409, 0.7193, 0.8634], ["C", "2i", 0.0736, 0.1737, 0.4926], ["C", "2i", 0.0825, 0.1742, 0.2804], ["C", "2i", 0.1024, 0.8402, 0.6533], ["C", "2i", 0.1063, 0.8397, 0.5473], ["C", "2i", 0.1102, 0.4822, 0.8815], ["C", "2i", 0.1842, 0.8951, 0.2121], ["C", "2i", 0.2049, 0.0989, 0.1027], ["C", "2i", 0.2232, 0.7556, 0.895], ["C", "2i", 0.2205, 0.6687, 0.2888], ["C", "2i", 0.2576, 0.1894, 0.4261], ["C", "2i", 0.2629, 0.1906, 0.3197], ["C", "2i", 0.2956, 0.5169, 0.9103], ["C", "2i", 0.3106, 0.7928, 0.2536], ["C", "2i", 0.3511, 0.6532, 0.9179], ["C", "2i", 0.3299, 0.5706, 0.331], ["C", "2i", 0.3769, 0.2774, 0.6934], ["C", "2i", 0.4681, 0.4011, 0.6617], ["C", "2i", 0.4877, 0.1804, 0.7361], ["H", "2i", 0.0694, 0.1696, 0.5753], ["H", "2i", 0.0651, 0.3758, 0.8795], ["H", "2i", 0.0634, 0.648, 0.282], ["H", "2i", 0.1616, 0.4414, 0.1665], ["H", "2i", 0.2409, 0.8528, 0.6855], ["H", "2i", 0.2497, 0.8522, 0.4953], ["H", "2i", 0.2204, 0.2555, 0.6876], ["H", "2i", 0.262, 0.8627, 0.9019], ["H", "2i", 0.26, 0.474, 0.3572], ["H", "2i", 0.3975, 0.2034, 0.457], ["H", "2i", 0.3953, 0.4368, 0.9277], ["H", "2i", 0.4051, 0.2062, 0.2672], ["H", "2i", 0.4255, 0.9559, 0.1002], ["H", "2i", 0.4145, 0.084, 0.7604], ["H", "2i", 0.4942, 0.6809, 0.9419], ["O", "2i", -0.0001, 0.8986, 0.2372], ["N", "2i", 0.0839, 0.1774, 0.171], ["N", "2i", 0.2913, 0.9878, 0.1431], ["S", "2i", 0.2562, 0.1333, 0.9763], ["Br", "2i", 0.3092, 0.536, 0.6115]], "relaxed_in": "r²SCAN+rVV10", "starting_structure": "a measured one from the Crystallography Open Database"}, "ground_state": {"method": "r²SCAN+rVV10", "program": "dft", "energy_above_hull_meV_per_atom": 240, "magnetic_order": "none"}, "notes_on_the_results": {"notes": ["Without the coupling, neither edge is a threefold level that lies clear of the other bands, so no split-off energy is given.", "The remaining notes are on the crystal's structure and ground state.", "Its volume ends 5% smaller than in the measured structure from which it began. The calculation leaves out thermal and zero-point expansion."]}, "run_times": {"this_property": ["r²SCAN single point, 2 runs (80 atoms): 11 s (12 k-points) and 29 s (48 k-points) on 16 vCPUs (Intel Xeon).", "r²SCAN single point with band energies, 2 runs (80 atoms, 12 k-points): 19 s (bands at 31 k-points) and 47 s (bands at 83 k-points) on 16 vCPUs (Intel Xeon).", "r²SCAN+SOC single point with band energies (80 atoms, 12 k-points, with a search for the band edges over many further k-points): 43 s on 16 vCPUs (Intel Xeon).", "Together these used 40 vCPU-minutes."]}}